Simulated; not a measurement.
{"formula": "BiN2F3", "space_group": "P2_1/m", "property": "infrared spectrum", "method": {"name": "r²SCAN+rVV10, from the harmonic vibrations at Γ and the Born charges, with the response to a field in r²SCAN", "program": "dft", "known_error": "In our tests of r²SCAN on 200 measured infrared and Raman lines of 41 crystals, half of the frequencies were within 1.6% and nine in ten within 7%, soft ones worst, but no intensity was compared with a measurement."}, "notes": ["By symmetry, the optical modes are 11Ag + 7Bg, seen in Raman spectra alone; and 6Au + 9Bu, seen in infrared spectra alone.", "Only a few kinds of bond are examined in naming a mode's motion, so it may also stretch others.", "The lines are at their harmonic, transverse frequencies. Stability away from Γ wasn't calculated. Intensities are areas, averaged over directions and for a mole of the formula as it's written. A relative one has the largest as 100, and is null where symmetry forbids the line. Brackets give the direction of the field that is absorbed. Only the main shares of the kinetic energy are given.", "The values leave out spin–orbit coupling.", "The remaining notes are on the crystal's structure and ground state.", "Without spin–orbit coupling, the gap in r²SCAN+rVV10 of a compound of Pb, Bi or Po can be far wider than the real one, as it is in PbTe and Bi₂Te₃.", "With spin–orbit coupling a gap in r²SCAN+rVV10 is usually too narrow, so it needn't be nearer the real one than the gap without."], "caution": "Some of these results are doubtful; see the notes after them.", "values": {"infrared_active_lines": 15, "strongest_line_cm-1": 141, "its_intensity_km_per_mol": 390, "total_intensity_km_per_mol": 1488, "highest_polar_longitudinal_frequency_cm-1": 2405, "lines": [{"frequency_cm-1": 32, "symmetry": "Au (∥ b)", "relative_intensity": 0, "raman_active": false, "kinetic_energy": "N 92%", "motion": "shifts N₂ groups"}, {"frequency_cm-1": 42, "symmetry": "Ag", "relative_intensity": null, "raman_active": true, "kinetic_energy": "Bi 72%"}, {"frequency_cm-1": 55, "symmetry": "Bg", "relative_intensity": null, "raman_active": true, "kinetic_energy": "N 100%", "motion": "shifts N₂ groups"}, {"frequency_cm-1": 61, "symmetry": "Ag", "relative_intensity": null, "raman_active": true, "kinetic_energy": "N 47%, Bi 43%"}, {"frequency_cm-1": 70, "symmetry": "Bu (⊥ b)", "relative_intensity": 0, "raman_active": false, "kinetic_energy": "N 91%", "motion": "shifts N₂ groups"}, {"frequency_cm-1": 77, "symmetry": "Ag", "relative_intensity": null, "raman_active": true, "kinetic_energy": "N 55%, Bi 39%", "motion": "shifts N₂ groups"}, {"frequency_cm-1": 78, "symmetry": "Au (∥ b)", "relative_intensity": 5, "raman_active": false, "kinetic_energy": "F 80%"}, {"frequency_cm-1": 85, "symmetry": "Ag", "relative_intensity": null, "raman_active": true, "kinetic_energy": "N 86%", "motion": "turns N₂ groups"}, {"frequency_cm-1": 86, "symmetry": "Bu (⊥ b)", "relative_intensity": 0, "raman_active": false, "kinetic_energy": "N 96%", "motion": "turns N₂ groups"}, {"frequency_cm-1": 100, "symmetry": "Bg", "relative_intensity": null, "raman_active": true, "kinetic_energy": "N 79%", "motion": "turns N₂ groups"}, {"frequency_cm-1": 105, "symmetry": "Bg", "relative_intensity": null, "raman_active": true, "kinetic_energy": "F 62%, N 20%, Bi 18%"}, {"frequency_cm-1": 105, "symmetry": "Au (∥ b)", "relative_intensity": 0, "raman_active": false, "kinetic_energy": "N 86%", "motion": "turns N₂ groups"}, {"frequency_cm-1": 117, "symmetry": "Ag", "relative_intensity": null, "raman_active": true, "kinetic_energy": "F 69%, N 21%"}, {"frequency_cm-1": 128, "symmetry": "Bu (⊥ b)", "relative_intensity": 1, "raman_active": false, "kinetic_energy": "N 93%", "motion": "shifts N₂ groups"}, {"frequency_cm-1": 130, "symmetry": "Ag", "relative_intensity": null, "raman_active": true, "kinetic_energy": "N 74%, F 19%"}, {"frequency_cm-1": 134, "symmetry": "Bg", "relative_intensity": null, "raman_active": true, "kinetic_energy": "F 68%, Bi 32%"}, {"frequency_cm-1": 141, "symmetry": "Au (∥ b)", "relative_intensity": 100, "raman_active": false, "kinetic_energy": "F 88%", "motion": "stretches Bi–F"}, {"frequency_cm-1": 165, "symmetry": "Bu (⊥ b)", "relative_intensity": 47, "raman_active": false, "kinetic_energy": "F 85%"}, {"frequency_cm-1": 196, "symmetry": "Bg", "relative_intensity": null, "raman_active": true, "kinetic_energy": "F 64%, Bi 36%"}, {"frequency_cm-1": 199, "symmetry": "Bu (⊥ b)", "relative_intensity": 3, "raman_active": false, "kinetic_energy": "F 94%"}, {"frequency_cm-1": 202, "symmetry": "Au (∥ b)", "relative_intensity": 4, "raman_active": false, "kinetic_energy": "F 99%"}, {"frequency_cm-1": 204, "symmetry": "Ag", "relative_intensity": null, "raman_active": true, "kinetic_energy": "F 90%"}, {"frequency_cm-1": 249, "symmetry": "Bg", "relative_intensity": null, "raman_active": true, "kinetic_energy": "F 99%", "motion": "stretches Bi–F"}, {"frequency_cm-1": 286, "symmetry": "Bu (⊥ b)", "relative_intensity": 87, "raman_active": false, "kinetic_energy": "F 93%", "motion": "stretches Bi–F"}, {"frequency_cm-1": 288, "symmetry": "Ag", "relative_intensity": null, "raman_active": true, "kinetic_energy": "F 97%", "motion": "stretches Bi–F"}, {"frequency_cm-1": 308, "symmetry": "Bu (⊥ b)", "relative_intensity": 55, "raman_active": false, "kinetic_energy": "F 94%", "motion": "stretches Bi–F"}, {"frequency_cm-1": 311, "symmetry": "Ag", "relative_intensity": null, "raman_active": true, "kinetic_energy": "F 99%", "motion": "stretches Bi–F"}, {"frequency_cm-1": 355, "symmetry": "Au (∥ b)", "relative_intensity": 54, "raman_active": false, "kinetic_energy": "F 97%", "motion": "stretches Bi–F"}, {"frequency_cm-1": 404, "symmetry": "Ag", "relative_intensity": null, "raman_active": true, "kinetic_energy": "F 94%", "motion": "stretches Bi–F"}, {"frequency_cm-1": 433, "symmetry": "Bg", "relative_intensity": null, "raman_active": true, "kinetic_energy": "F 94%", "motion": "stretches Bi–F"}, {"frequency_cm-1": 489, "symmetry": "Bu (⊥ b)", "relative_intensity": 24, "raman_active": false, "kinetic_energy": "F 93%", "motion": "stretches Bi–F"}, {"frequency_cm-1": 2405, "symmetry": "Ag", "relative_intensity": null, "raman_active": true, "kinetic_energy": "N 100%", "motion": "stretches N–N"}, {"frequency_cm-1": 2405, "symmetry": "Bu (⊥ b)", "relative_intensity": 0, "raman_active": false, "kinetic_energy": "N 100%", "motion": "stretches N–N"}]}, "structure": {"cell": {"a": 4.421, "b": 7.145, "c": 6.659, "beta": 86.03}, "sites": [["Bi", "2e", -0.0869, 0.25, 0.0629], ["N", "2e", 0.257, 0.25, 0.4631], ["N", "2e", 0.4801, 0.25, 0.5246], ["F", "2e", 0.399, 0.25, -0.0042], ["F", "4f", -0.0654, 0.0556, 0.8206]], "relaxed_in": "r²SCAN+rVV10", "starting_structure": "a calculated one from the Alexandria database"}, "ground_state": {"method": "r²SCAN+rVV10", "program": "dft", "energy_above_hull_meV_per_atom": 102, "magnetic_order": "none"}, "notes_on_the_results": {"notes": ["The second strongest line, at 286 cm⁻¹, is 87% as strong as the strongest, so a small error could make them change places.", "The Born charges, as means over directions and each element's atoms, are 3.99 for Bi, −0.01 for N and −1.32 for F. A line's dipole needn't follow from the mean Born charges, since their principal values run from 2.58 to 4.80 for Bi and from −3.29 to −0.52 for F.", "The lowest vibration at Γ, at 32 cm⁻¹, is too near zero to tell whether the crystal would distort.", "The remaining notes are on the crystal's structure and ground state.", "The crystal's relaxation moved far from the starting structure."]}, "run_times": {"this_property": ["r²SCAN+rVV10 finite-difference Γ-point phonons with their ground state (12 atoms, 48 k-points): 29 s on 16 vCPUs (AMD EPYC).", "r²SCAN DFPT permittivity and Born charges with their ground state (12 atoms, 48 k-points, further k-points of its own for the field's response): 11 s on 16 vCPUs (AMD EPYC).", "Together these used 11 vCPU-minutes."]}}